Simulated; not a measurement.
{"formula": "ZnFe2O4", "space_group": "Fd-3m", "property": "the electronic and static permittivities, Born charges and optical vibrations at Γ", "method": {"name": "the dielectric response, starting from the crystal as relaxed in revPBE+D3", "program": "our DFT code", "run_in": "revPBE+D3", "as_run": ["Our DFT code calculated the response to a field and the vibrations at Γ by perturbation theory in revPBE+D3, for the relaxed crystal, in its magnetic order and averaged over that order's domains."], "by_quantity": ["birefringence: revPBE+D3, of the electrons alone, at long wavelengths; in size", "refractive index: revPBE+D3, of the electrons alone, at long wavelengths"], "in_general": "Perturbation theory gives the electronic permittivity and, except in most magnets, the Born charges. Where it can't take the ground state's functional, another stands in. Harmonic vibrations give the ions' part. Against measurements, r²SCAN's electronic permittivity was typically 5% off (HSE06's 2%), at worst 31% high or 66% low, and the top frequency 3%. Across 120 crystals, r²SCAN's static permittivity was typically 4% off below 20, and 21% above. Our DFT code gives the electrons' response and force constants. A repeat uses VASP. Our own scripts take slopes where runs give only forces or Berry phases, impose symmetry and sum rules, find the modes, and apply Gonze and Lee's formulas.", "caveats": ["In our tests r²SCAN's ε∞ was 7% above measurement in GaAs, but 29% in Cu₂O, whose band edge has d states."]}, "notes": ["Our DFT code calculated the response to a field and the vibrations at Γ by perturbation theory in revPBE+D3, for the relaxed crystal, in its magnetic order and averaged over that order's domains."], "caution": "Some of these results are doubtful; see the notes after them.", "structure": {"origin_choice": 2, "cell": {"a": 8.466}, "sites": [["Zn", "8a", 0.125, 0.125, 0.125], ["Fe", "16d", 0.5, 0.5, 0.5], ["O", "32e", 0.2604, 0.2604, 0.2604]], "relaxed_in": "revPBE+D3", "starting_structure": "a measured one from the Crystallography Open Database"}, "values": {"electronic_permittivity": 13.84, "static_permittivity": 37.3, "refractive_index": 3.72, "birefringence": 0, "lowest_optical_vibration_at_Γ_in_cm⁻¹": 90, "highest_vibration_at_Γ_without_the_longitudinal_shift_in_cm⁻¹": 608, "highest_vibration_at_Γ_with_the_longitudinal_shift_in_cm⁻¹": 608}, "notes_on_the_results": {"notes": ["Electronic permittivity ε∞, with the ions held: 13.84. Well below the gap and above the vibrations, the mean gives a refractive index of 3.720. In revPBE+D3, whose gaps are usually too narrow, the least direct gap is only 0.42 eV, so the index and the figures that follow from it may be too large. In our tests r²SCAN's ε∞ was 7% above measurement in GaAs, but 29% in Cu₂O, whose band edge has d states.", "Born charges in e, as means over directions: Zn +2.66, Fe +4.40 (principal values +3.48, +3.48 and +6.24), O −2.86.", "Static permittivity, with the ions free and the cell held: 37.3. Of the 23.4 that the ions add to the mean, 20.1 comes from the vibration at 275 cm⁻¹ (kinetic energy 56% O, 31% Fe and 13% Zn) and 2.74 from that at 308 cm⁻¹ (66% Fe, 21% O and 14% Zn). The lowest vibration that adds 0.1 or more is at 140 cm⁻¹ (45% Fe, 45% Zn and 10% O), and adds 0.12. The polar vibrations' mean frequency, weighted by what each adds and taken over inverse squares, is 278 cm⁻¹.", "Optical vibrations at Γ, without the longitudinal shift, in cm⁻¹: 90 (×3), 140* (×3), 165 (×3), 176 (×2), 258 (×3), 275* (×3), 308* (×3), 309 (×2), 319 (×3), 359, 378 (×3), 445 (×2), 482* (×3), 502 (×3), 599, 608. Those marked * are infrared-active. The lowest one's kinetic energy is 97% Fe, and the highest one's 100% O. With the field that a long polar wave brings, the polar vibrations reach 508 cm⁻¹ at most, so the highest frequency is still the 608 of one that isn't polar."], "on_the_method": {"caveats": ["In revPBE+D3, whose gaps are usually too narrow, the least direct gap is only 0.42 eV, so the index and the figures that follow from it may be too large."]}}, "run_times": {"this_calculation": ["Our DFT code, revPBE+D3 DFPT Γ-point phonons, permittivity and Born charges with their ground state (28 atoms, 150 k-points, 600-point k-mesh for the field's response in a reduced basis, spin-polarised): 67 min on 32 vCPUs (Intel Xeon)."]}}